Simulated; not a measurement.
{"formula": "Nb6Co7", "space_group": "R-3m", "property": "vacancy", "of": {"defect": "Nb vacancy", "site": ["Nb", "6c", 0, 0, 0.451], "charge": 0}, "method": {"name": "r²SCAN supercell, relaxed in a fixed cell", "program": "dft", "known_error": "In 25 pure metals the vacancy's energy was 0.3 eV from the measured one on average and up to 1.1 eV off; no alloy or metallic compound was checked, and of magnetic compounds only two oxides, whose O vacancies were 0.3 and 0.9 eV too high."}, "notes": ["It is in an antiferromagnetic supercell of 104 atoms that repeats every 9.7 Å.", "In the compound the chemical potential of Nb is at most its element's, and wherever it is lower, the vacancy costs less by as much.", "An element's sites are numbered in the order in which the structure lists them.", "The remaining notes are on the crystal's structure and ground state.", "r²SCAN puts the magnetic metals Cr, Fe and Co too low in energy beside many of their compounds, so one that has been made can seem unstable, most of all where that element is among its competing phases.", "r²SCAN can give a metal moments that are too large, or that the real one lacks, and can choose the wrong order."], "caution": "The crystal's structure or ground state is in some doubt; see the notes after the results.", "structure": {"cell": {"a": 4.857, "c": 26.464}, "sites": [["Nb", "6c", 0, 0, 0.1685], ["Nb", "6c", 0, 0, 0.3478], ["Nb", "6c", 0, 0, 0.451], ["Co", "3a", 0, 0, 0], ["Co", "18h", 0.1681, 0.8319, 0.925]], "relaxed_in": "r²SCAN", "starting_structure": "a calculated one from the Materials Project"}, "values": {"formation_energy_with_its_atom_put_in_its_element_eV": 1.98, "the_same_with_no_atom_moved_eV": 3.03, "element_as": "bcc Nb (space group Im-3m)", "change_of_net_moment_muB": 0.0}, "ground_state": {"method": "r²SCAN", "program": "dft", "energy_above_hull_meV_per_atom": 37, "magnetic_order": "antiferromagnetic", "kind_of_order_is_decided_in_this_method": false}, "notes_on_the_results": {"notes": ["Of the sites that DFT relaxed, the cheapest is Nb3.", "Relaxing moves the nearest atoms: 8 Nb by between 1.30 Å inwards and 0.05 Å outwards; 6 Co by 0.08 Å inwards on average. The distances that shorten by 0.4 Å or more, to under 3.6 Å, are 6 Co–Nb from 4.45 to 3.34 Å.", "A learned potential (PET-OMat) gave DFT its first guesses, and looked for other minima only at other sites. From the undistorted crystal, DFT reached the same energy. Also relaxed: Nb2, 0.13 eV higher (its largest move is Nb's 0.25 Å). A further site was relaxed only with that potential, which can't rule out Nb1.", "The remaining notes are on the crystal's structure and ground state.", "The magnetic order is undecided, since the lowest states are too close to rank with confidence."]}, "run_times": {"this_property": ["The learned potential PET-OMat, relaxations of a supercell with a vacancy (103 atoms, 3 defect positions): 42 s on 16 vCPUs (AMD EPYC).", "r²SCAN relaxation in a fixed cell, 4 runs (16 k-points, spin-polarised): from 4.0 min (104 atoms, 5 steps) to 7.5 min (103 atoms, 10 steps) on 16 vCPUs (AMD EPYC), summing to 24 min.", "r²SCAN single point, 4 runs (spin-polarised): from 14 s (26 atoms, 64 k-points) to 3.0 min (103 atoms, 16 k-points) on 16 vCPUs (AMD EPYC), summing to 6.7 min.", "r²SCAN single point, 2 runs (103 atoms, 108 k-points, spin-polarised): 8.0 to 8.1 min each on 32 vCPUs (AMD EPYC).", "Together these used 17 vCPU-hours.", "Its runs, timed or not, include those on the perfect crystal, but not any shared ones behind its element's energy."]}}